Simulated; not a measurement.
{"material": "amorphous SiO₂/largely crystalline HfO₂ with an oxide layer of 75% Na and 25% In", "family": "dipole layers between amorphous silica and largely crystalline hafnia", "design": {"dopant": "In", "codopant": "Na", "share": 75}, "added_cations_1e14_per_cm2": {"In": 1.81, "Na": 5.44}, "method": "Learned potentials made this structure. NEP89 quenched the two films, and PET-MAD relaxed them, and then, with every mass set to 25 u, melted the middle of the stack at 5000 K, held it at 3200 K for 4.5 ps, cooled it to 1400 K in 9 ps and then to 100 K, and relaxed it. r²SCAN at 500 eV (PAW, Γ point, dipole correction) then relaxed it for up to 12 steps, towards 0.12 eV/Å. Atoms tagged 0 stayed where the potentials put them, and those tagged 2 moved as one body. The undoped stacks' and crystalline oxides' values were calculated beforehand in the DFT code, with the same PAW files. A threshold shift is the vacuum step of a blank, which is the same stack with a layer of HfO₂, less this stack's.", "check_against_measurements": "This method missed its check: for six elements, differences between mean shifts were 0.32 V off, where 0.25 was allowed and predicting no change gives 0.44. That supports a large change's direction, and not its size. The other quantities are unchecked. No measured shift was compared for In. No measured shift was compared for Na.", "limits": "There is no silicon channel, gate metal or fixed charge, and the layer was put at the interface by hand. The potentials have no explicit long-range electrostatics. PET-MAD's energies favour large dipoles more than r²SCAN's do, so it probably exaggerates differences between layers. The slab's free faces can set its gap. The melt's height is fixed by an assumed volume for each oxide, which the added thickness mostly repeats.", "note": "This is one small glass. Its step scatters from glass to glass by 0.6 to 1.2 V, depending on the layer, so only the mean of many is a prediction. A state's shares are as the DFT code divides it among the atoms, and another division would give other shares.", "zero_of_the_shifts": "The blank only adds HfO₂ to HfO₂, which should shift nothing, yet its vacuum step lies 0.26 ± 0.05 V from that of the stack with no layer, for an unknown cause. So the zero of these shifts is unsure by about that much, and those from the blank were mostly more negative than the measured ones.", "threshold_shift_of_all_cells_V": {"mean": -1.382, "standard_error": 0.087, "cells": 126, "mean_from_the_stack_with_no_layer": -1.115}, "r2SCAN": {"vacuum_step_hafnia_less_silica_eV": -1.412, "slab_gap_eV": 3.784, "highest_filled_state_shares": {"O": 0.95, "Si": 0.04, "Hf": 0.0, "Na": 0.01, "In": 0.0}, "lowest_empty_state_shares": {"O": 0.41, "Si": 0.0, "Hf": 0.59, "Na": 0.0, "In": 0.0}, "threshold_shift_V": -0.29, "largest_force_left_eV_per_angstrom": 1.375, "dopants": {"In": {"effective_coordination_number": 4.41, "oxygen_bond_angstrom": 2.093, "share_of_its_oxygens_on_Si": 0.88, "share_of_its_oxygens_on_Hf": 0.12}, "Na": {"effective_coordination_number": 4.45, "oxygen_bond_angstrom": 2.43, "share_of_its_oxygens_on_Si": 0.7, "share_of_its_oxygens_on_Hf": 0.59}}, "Si_O_Si_bridges": 40, "oxygens_on_one_Si": 17, "O_O_bonds": 0}, "structure_from_the_learned_potentials": {"cell_angstrom": [10.5, 10.5, 28.0], "elements": "O O O O O Si Si Si Si O Si Si O O O O O O O O Si Si O O Si Si O O O O Si O O Si Si O O Si O O Si Si Si Si O Si O O O O O O Si Si O O O Si O O O O O Si O O O O O Si O O Hf O Hf Hf Hf Hf O O O O O O O O O O O Hf O O O O O O O O O O O O O O Hf Hf Hf O O O O O Hf Hf Hf O O O O O Hf Hf Hf Hf Hf Hf O Hf O Hf Hf O O O O O Hf Hf O O Hf O O O Na Na Na Na O O O Na In Na O In O O", "tags": "01101001111001001110010101100011110000111111101110000111000000000011100122111121112121122122212112121221121221212121121212212222112211112122211211111111111111", "positions_angstrom": [[1.5, 6.109, 8.487], [7.627, 10.093, 12.982], [8.696, 7.77, 13.598], [9.453, 1.032, 5.16], [0.529, 10.029, 11.253], [4.208, 8.184, 6.165], [9.647, 2.476, 5.955], [1.763, 5.227, 15.24], [3.321, 1.466, 15.789], [2.684, 0.305, 12.199], [7.782, 5.222, 9.255], [3.072, 6.487, 8.353], [7.533, 4.379, 7.856], [7.165, 4.202, 13.079], [8.498, 3.562, 5.541], [2.8, 2.696, 7.479], [2.1, 1.326, 9.774], [7.43, 4.273, 10.553], [4.159, 9.447, 10.706], [9.347, 2.106, 7.518], [7.524, 4.675, 6.27], [7.823, 8.506, 12.495], [7.769, 8.031, 7.598], [3.266, 8.192, 12.913], [6.704, 9.218, 7.628], [0.035, 6.72, 8.797], [0.852, 6.576, 15.249], [3.265, 4.152, 5.395], [8.193, 6.123, 5.885], [9.105, 8.671, 5.358], [1.517, 0.841, 11.239], [4.966, 10.237, 13.134], [9.288, 0.245, 9.617], [6.3, 0.453, 12.585], [9.963, 10.041, 5.671], [0.976, 9.902, 5.152], [5.645, 8.907, 6.443], [2.952, 1.328, 8.343], [6.164, 0.593, 10.929], [1.963, 5.124, 16.918], [6.176, 4.251, 11.723], [3.739, 9.595, 12.308], [9.877, 9.361, 10.344], [7.441, 2.921, 14.069], [9.409, 5.652, 9.342], [2.338, 2.895, 5.922], [6.475, 1.758, 13.487], [3.577, 6.702, 9.846], [5.348, 5.659, 11.953], [3.351, 7.867, 7.518], [0.69, 3.065, 5.79], [9.98, 10.101, 7.293], [4.397, 5.188, 6.033], [5.165, 10.405, 9.84], [5.958, 9.192, 9.075], [5.148, 3.097, 11.548], [5.934, 4.643, 5.83], [2.359, 10.478, 5.767], [3.961, 5.355, 7.601], [3.424, 9.337, 5.345], [2.252, 0.192, 7.399], [2.692, 1.472, 5.172], [4.458, 0.77, 8.607], [8.807, 7.499, 6.492], [10.143, 7.243, 7.355], [4.354, 6.725, 5.418], [0.902, 3.86, 14.881], [6.321, 8.025, 12.152], [6.8, 6.445, 9.287], [9.003, 0.622, 8.075], [7.481, 0.161, 7.645], [8.652, 8.671, 11.091], [3.99, 5.094, 22.419], [5.14, 3.343, 22.844], [0.393, 10.266, 17.198], [5.548, 10.161, 17.535], [5.756, 3.508, 17.181], [0.473, 2.068, 14.144], [10.39, 3.352, 22.848], [1.483, 10.379, 19.146], [4.594, 5.372, 17.672], [1.628, 3.337, 19.181], [2.698, 3.35, 22.795], [2.452, 1.577, 14.448], [5.461, 5.094, 21.03], [9.52, 6.95, 18.985], [1.711, 8.713, 17.116], [5.46, 8.596, 21.028], [10.387, 10.352, 22.843], [8.293, 8.59, 18.678], [7.945, 10.35, 22.794], [7.987, 8.6, 20.836], [5.462, 1.597, 21.025], [7.01, 3.314, 15.542], [2.696, 10.347, 22.791], [9.288, 0.118, 18.384], [4.063, 0.009, 18.88], [2.74, 1.602, 20.836], [9.226, 3.17, 18.571], [2.738, 8.601, 20.831], [4.139, 3.124, 18.63], [5.138, 10.346, 22.841], [5.135, 6.844, 22.843], [6.922, 6.979, 19.096], [5.873, 6.862, 17.16], [1.326, 10.352, 21.318], [2.857, 1.656, 18.83], [7.989, 5.098, 20.839], [10.386, 6.849, 22.844], [6.992, 8.747, 17.049], [7.944, 6.853, 22.794], [9.704, 8.551, 16.99], [6.579, 3.346, 21.318], [7.98, 1.676, 18.775], [1.329, 3.353, 21.32], [2.082, 1.348, 16.973], [1.896, 6.812, 19.021], [7.99, 1.602, 20.837], [6.858, 10.229, 19.238], [7.948, 3.35, 22.795], [2.943, 4.882, 18.67], [3.988, 8.595, 22.417], [9.239, 8.599, 22.422], [8.43, 5.087, 18.642], [6.575, 6.846, 21.319], [9.242, 5.099, 22.423], [2.694, 6.851, 22.787], [3.994, 1.596, 22.419], [4.511, 8.245, 17.809], [0.393, 6.87, 17.312], [6.577, 10.348, 21.318], [0.21, 8.601, 21.032], [6.474, 1.5, 17.394], [6.773, 3.432, 19.144], [3.07, 5.306, 14.304], [4.277, 0.187, 16.069], [9.242, 1.601, 22.423], [2.849, 8.75, 18.735], [0.212, 1.605, 21.032], [2.739, 5.096, 20.834], [1.324, 6.85, 21.315], [10.396, 0.648, 15.481], [9.704, 5.335, 17.089], [0.21, 5.1, 21.03], [8.392, 9.416, 15.187], [0.593, 7.852, 13.424], [9.09, 2.81, 11.384], [8.022, 5.852, 14.747], [4.208, 2.806, 15.988], [0.733, 1.994, 12.079], [9.005, 2.535, 13.828], [3.844, 3.097, 13.349], [5.401, 7.232, 10.47], [0.358, 3.393, 17.146], [0.129, 8.103, 9.654], [4.533, 6.673, 13.612], [7.072, 5.201, 17.175], [5.749, 6.838, 15.213]]}, "structure_after_r2SCAN": {"cell_angstrom": [10.5, 10.5, 28.0], "elements": "O O O O O Si Si Si Si O Si Si O O O O O O O O Si Si O O Si Si O O O O Si O O Si Si O O Si O O Si Si Si Si O Si O O O O O O Si Si O O O Si O O O O O Si O O O O O Si O O Hf O Hf Hf Hf Hf O O O O O O O O O O O Hf O O O O O O O O O O O O O O Hf Hf Hf O O O O O Hf Hf Hf O O O O O Hf Hf Hf Hf Hf Hf O Hf O Hf Hf O O O O O Hf Hf O O Hf O O O Na Na Na Na O O O Na In Na O In O O", "tags": "01101001111001001110010101100011110000111111101110000111000000000011100122111121112121122122212112121221121221212121121212212222112211112122211211111111111111", "positions_angstrom": [[1.5, 6.109, 8.487], [7.601, 10.368, 12.676], [8.803, 8.2, 13.56], [9.453, 1.032, 5.16], [0.498, 10.152, 11.284], [4.208, 8.184, 6.165], [9.647, 2.476, 5.955], [2.156, 5.821, 15.126], [3.781, 2.16, 15.649], [2.577, 0.361, 12.332], [7.807, 5.259, 9.216], [3.072, 6.487, 8.353], [7.533, 4.379, 7.856], [7.611, 4.595, 12.989], [8.498, 3.562, 5.541], [2.8, 2.696, 7.479], [2.142, 1.338, 9.787], [7.524, 4.266, 10.483], [4.285, 9.697, 10.81], [9.347, 2.106, 7.518], [7.524, 4.675, 6.27], [7.855, 8.784, 12.432], [7.769, 8.031, 7.598], [3.674, 8.61, 13.145], [6.704, 9.218, 7.628], [0.061, 6.783, 8.807], [1.266, 7.187, 15.12], [3.265, 4.152, 5.395], [8.193, 6.123, 5.885], [9.105, 8.671, 5.358], [1.527, 0.946, 11.263], [5.106, 11.006, 12.973], [9.334, 0.297, 9.598], [6.498, 1.129, 12.376], [9.963, 10.041, 5.671], [0.976, 9.902, 5.152], [5.645, 8.907, 6.443], [2.952, 1.328, 8.343], [6.37, 0.826, 10.66], [2.398, 5.758, 16.795], [6.488, 4.324, 11.788], [3.964, 9.997, 12.407], [9.896, 9.428, 10.33], [7.928, 3.382, 14.066], [9.432, 5.705, 9.369], [2.338, 2.895, 5.922], [7.24, 2.011, 13.578], [3.589, 6.738, 9.85], [5.396, 5.544, 11.899], [3.351, 7.867, 7.518], [0.69, 3.065, 5.79], [9.98, 10.101, 7.293], [4.397, 5.188, 6.033], [5.282, 10.512, 9.813], [5.929, 9.177, 9.063], [5.781, 2.865, 12.003], [5.934, 4.643, 5.83], [2.359, 10.478, 5.767], [3.961, 5.355, 7.601], [3.424, 9.337, 5.345], [2.252, 0.192, 7.399], [2.692, 1.472, 5.172], [4.458, 0.77, 8.607], [8.807, 7.499, 6.492], [10.143, 7.243, 7.355], [4.354, 6.725, 5.418], [1.328, 4.447, 14.759], [6.394, 8.048, 12.165], [6.793, 6.449, 9.277], [9.003, 0.622, 8.075], [7.481, 0.161, 7.645], [8.634, 8.706, 10.982], [4.467, 5.788, 22.287], [5.617, 4.037, 22.712], [0.851, 10.907, 17.058], [5.996, 10.847, 17.401], [6.188, 4.186, 17.089], [0.941, 2.597, 14.041], [10.867, 4.046, 22.716], [1.939, 11.061, 19.007], [5.038, 6.062, 17.606], [2.076, 4.01, 19.051], [3.175, 4.044, 22.662], [2.944, 2.262, 14.28], [5.938, 5.788, 20.898], [9.984, 7.622, 18.848], [2.176, 9.373, 16.979], [5.937, 9.29, 20.895], [10.864, 11.045, 22.71], [8.748, 9.278, 18.535], [8.422, 11.044, 22.661], [8.464, 9.294, 20.704], [5.938, 2.291, 20.893], [7.43, 3.93, 15.465], [3.172, 11.041, 22.658], [9.744, 0.808, 18.236], [4.515, 0.7, 18.743], [3.216, 2.296, 20.703], [9.686, 3.861, 18.47], [3.215, 9.295, 20.698], [4.584, 3.801, 18.536], [5.614, 11.04, 22.708], [5.612, 7.538, 22.71], [7.391, 7.668, 18.981], [6.321, 7.531, 17.069], [1.803, 11.046, 21.185], [3.298, 2.339, 18.681], [8.466, 5.792, 20.706], [10.863, 7.542, 22.712], [7.441, 9.423, 16.919], [8.421, 7.547, 22.661], [10.157, 9.214, 16.871], [7.056, 4.04, 21.186], [8.446, 2.358, 18.651], [1.806, 4.047, 21.187], [2.512, 2.022, 16.815], [2.352, 7.492, 18.896], [8.467, 2.296, 20.705], [7.326, 10.91, 19.107], [8.424, 4.044, 22.663], [3.382, 5.554, 18.55], [4.465, 9.289, 22.284], [9.715, 9.293, 22.289], [8.875, 5.757, 18.538], [7.052, 7.54, 21.186], [9.718, 5.792, 22.29], [3.171, 7.545, 22.654], [4.47, 2.29, 22.286], [4.97, 8.933, 17.7], [0.842, 7.539, 17.185], [7.054, 11.041, 21.186], [0.687, 9.295, 20.899], [6.914, 2.186, 17.308], [7.238, 4.113, 19.037], [3.474, 5.835, 14.213], [4.737, 0.882, 15.946], [9.719, 2.295, 22.29], [3.309, 9.432, 18.6], [0.688, 2.299, 20.899], [3.216, 5.79, 20.701], [1.801, 7.544, 21.183], [10.868, 1.155, 15.281], [10.143, 6.006, 16.943], [0.687, 5.794, 20.897], [8.689, 10.014, 14.944], [1.132, 8.53, 13.31], [9.589, 3.754, 11.473], [8.614, 6.31, 14.889], [4.635, 3.503, 15.917], [0.881, 2.255, 11.998], [9.53, 3.24, 13.89], [3.918, 3.933, 13.04], [5.42, 7.283, 10.463], [0.783, 4.051, 17.02], [0.192, 8.167, 9.658], [5.026, 7.074, 13.593], [7.526, 5.861, 17.08], [6.23, 7.355, 15.153]]}, "run_times": ["melt and quench of 2 cells with the learned potential PET-MAD, 64 runs (158 atoms): 2,750 to 7,012 s each on 4 vCPUs (AMD EPYC, Intel Xeon).", "r²SCAN relaxation, 126 runs (158 atoms): 117 to 786 s each on 16 vCPUs (AMD EPYC, Intel Xeon).", "HSE06 single point, 4 runs (158 atoms): 365 to 646 s each on 16 vCPUs (AMD EPYC)."]}